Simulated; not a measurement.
{"formula": "YBi2FeO6", "space_group": "R3", "property": "lattice thermal conductivity", "of": {"temperature_K": 300}, "method": {"name": "the phonons' Boltzmann equation with three-phonon, four-phonon and isotope scattering but none by spins, and wave-like tunnelling between branches, on forces from r²SCAN+U", "program": "The DFT code, phono3py 4.13 and FourPhonon 1.3, with our own scripts for the force constants", "known_error": "In our test of r²SCAN near 300 K on 7 crystals with such strongly damped phonons, it was typically a factor of 1.4 from the measured value, and mostly too low. None of those was a metal or a magnet, or held hydrogen."}, "notes": ["The crystal is taken as perfectly ordered, and any mixing of its elements on one kind of site, as in a solid solution, would usually lower the conductivity, and greatly if their masses differ widely.", "The conductivity is a mean over directions, for the perfect lattice as it is at 0 K, whether or not that survives to this temperature.", "The force constants were fitted to the forces in 70 randomly displaced supercells, with Born charges found by perturbation theory with PBEsol+U, on the crystal as relaxed in that, with a U of 3.5 eV on Fe.", "The strongest bonds set the cubic forces' share, which says little of a loosely held atom.", "The carriers' medians are weighted by the heat that each mode carries, and that of the free path needn't be the product of the other two. These medians follow whichever modes still carry the heat, so more scattering can raise them.", "Branches are counted from the lowest at each wavevector.", "The phonons' mesh has 729 wavevectors, and a listed mode's share of the heat is that of all its equivalent wavevectors together. The modes nearest Γ also stand for the longer waves that the mesh misses, so their shares, and those of the lowest frequencies, depend on the mesh. The four-phonon rates are sampled at random, so the lifetime and share of a mode that is scattered mostly that way can be far off.", "Tunnelling between branches is in the conductivity, and is left out of the shares of the heat and of the medians.", "An element's sites are numbered in the order in which the structure lists them.", "The heat capacity and the diffusivity too are the vibrations' alone.", "Wavevectors q are in the reciprocal axes of the conventional cell.", "The vibrations are calculated without spin–orbit coupling, which can shift them with such heavy atoms.", "The remaining notes are on the crystal's structure and ground state.", "In our tests on oxides, the gap in r²SCAN with a U missed measured ones by 0.5 eV on average, and was about as often too wide as too narrow.", "r²SCAN+U can choose the wrong magnetic order, or give one to a crystal that really has none."], "caution": "Some of these results are doubtful; see the notes after them.", "structure": {"cell": {"a": 5.824, "c": 14.546}, "sites": [["Y", "3a", 0, 0, 0], ["Bi", "3a", 0, 0, 0.218], ["Bi", "3a", 0, 0, 0.716], ["Fe", "3a", 0, 0, 0.5039], ["O", "9b", 0.0119, 0.4272, 0.7778], ["O", "9b", 0.05, 0.763, 0.6053]], "relaxed_in": "r²SCAN+U (U = 2.5 eV on Fe)", "starting_structure": "a calculated one from the Alexandria database"}, "values": {"conductivity_W_per_m_K": 1.8, "conductivity_by_axis_W_per_m_K": {"a": 1.9, "b": 1.9, "c": 1.7}, "isotopically_pure_conductivity_W_per_m_K": 1.8, "conductivity_in_100_nm_grains_W_per_m_K": 1.6, "conductivity_by_axis_within_one_100_nm_grain_W_per_m_K": {"a": 1.6, "b": 1.6, "c": 1.4}, "frequency_below_which_heat_is_carried_in_100_nm_grains_cm-1": {"50%": 47, "90%": 206}, "percent_of_heat_by_the_lowest_three_branches_in_100_nm_grains": 69, "lattice_thermal_diffusivity_mm2_per_s": 0.74, "isochoric_heat_capacity_MJ_per_m3_K": 2.44, "heat_carriers": {"median_free_path_nm": 15, "median_speed_km_per_s": 2.0, "median_lifetime_ps": 5.8, "percent_of_heat_capacity_that_carries_half_the_heat": 0.76}, "frequency_below_which_heat_is_carried_cm-1": {"50%": 44, "90%": 184}, "percent_of_heat_by_frequency_cm-1": {"0 to 25": 13, "25 to 50": 51, "50 to 75": 12, "75 to 100": 6, "100 to 125": 1, "125 to 150": 2, "150 to 175": 4, "175 to 200": 3, "200 to 225": 2, "225 to 250": 2, "over 250": 5}, "percent_of_heat_by_branch": {"1": 19, "2": 32, "3": 24, "4": 1, "5": 3, "6": 4, "7 to 30": 17}, "modes_that_carry_the_most_heat": [{"branch": 3, "at": "q = (1/9, 0, 0)", "equivalent_wavevectors": 6, "frequency_cm-1": 34, "speed_km_per_s": 4.5, "lifetime_ps": 9.0, "percent_of_heat": 6.0}, {"branch": 2, "at": "q = (1/9, 0, 0)", "equivalent_wavevectors": 6, "frequency_cm-1": 18, "speed_km_per_s": 2.3, "lifetime_ps": 30, "percent_of_heat": 5.3}, {"branch": 2, "at": "q = (1/9, 0, 1/3)", "equivalent_wavevectors": 6, "frequency_cm-1": 26, "speed_km_per_s": 2.3, "lifetime_ps": 27, "percent_of_heat": 4.4}, {"branch": 3, "at": "q = (0, 0, 1/3)", "equivalent_wavevectors": 2, "frequency_cm-1": 31, "speed_km_per_s": 3.8, "lifetime_ps": 23, "percent_of_heat": 4.4}, {"branch": 3, "at": "q = (0, 1/9, 1/3)", "equivalent_wavevectors": 6, "frequency_cm-1": 47, "speed_km_per_s": 4.1, "lifetime_ps": 8.2, "percent_of_heat": 4.2}, {"branch": 2, "at": "q = (0, 1/9, 1/3)", "equivalent_wavevectors": 6, "frequency_cm-1": 26, "speed_km_per_s": 2.3, "lifetime_ps": 24, "percent_of_heat": 3.9}, {"branch": 1, "at": "q = (0, 1/9, 1/3)", "equivalent_wavevectors": 6, "frequency_cm-1": 23, "speed_km_per_s": 2.4, "lifetime_ps": 15, "percent_of_heat": 2.6}, {"branch": 1, "at": "q = (1/9, 0, 0)", "equivalent_wavevectors": 6, "frequency_cm-1": 14, "speed_km_per_s": 2.2, "lifetime_ps": 16, "percent_of_heat": 2.5}], "heat_capacity_weighted_anharmonic_linewidth_percent_of_frequency": 6.4, "cubic_forces_at_classical_thermal_displacements_percent_of_harmonic": 15, "four_phonon_percent_of_heat_carrying_phonons_scattering": 15, "tunnelling_percent_of_conductivity": 31}, "ground_state": {"method": "r²SCAN+U", "program": "dft", "energy_above_hull_meV_per_atom": 87, "magnetic_order": "antiferromagnetic"}, "notes_on_the_results": {"notes": ["The forces are those of the antiferromagnetic state that was calculated, at 0 K. Its spins then have less symmetry than the crystal, so the fit averages the force constants over their domains, and misses the harmonic forces by 0.7%. Heat that the spins carry is left out, and so is their scattering of phonons. That scattering would lower the lattice's part, above all where the spins are disordered. In our test at 300 K, MnF₂, MnO and MnTe, and NiO and Fe₂O₃ with a U, came out at 0.7 to 1.4 times their measured conductivities, but Cr₂O₃ at 3.4 times.", "The conductivity would be 13% higher without four-phonon scattering, and unchanged in the relaxation-time approximation.", "Our own correction for the longest sound waves, which phono3py's mesh samples poorly, gives 11% of the conductivity.", "The grains' walls are taken to scatter every phonon. The conductivity in grains includes 0.57 W/(m K) of tunnelling, which was calculated again with the walls' scattering added to the modes' widths. The values by axis within one grain include tunnelling.", "Tunnelling isn't calculated again for the mean values without four-phonon scattering and with one isotope of each element, but is held at 0.56 W/(m K).", "By the fitted force constants, the lowest optical mode at Γ is 77 cm⁻¹, moving the atoms mostly perpendicular to c, with 86% of its kinetic energy on Bi (43% on Bi2 and 43% on Bi1); and the lowest mode of the waves that double the cell, at q = (1/2, 0, 1/2), is 37 cm⁻¹, with 69% of its kinetic energy on Bi (45% on Bi2 and 24% on Bi1), 16% on O (12% on O2) and 11% on Y. Under 40 cm⁻¹ the fit can be off by tens of cm⁻¹, and can hide a weak instability. A mode can be low because its atoms are heavy, so these shares needn't show which atom is held most loosely.", "At 300 K its phonons are strongly damped. Heat then also shifts their frequencies, which is left out, and can change the value by a third or more.", "A separate calculation of its harmonic spectrum, by frozen waves, found no imaginary mode at its own wavevectors."]}, "run_times": {"this_property": ["Drawing of randomly displaced supercells: 3 s on 4 vCPUs (AMD EPYC).", "r²SCAN+U single point, 74 runs (spin-polarised): from 12 s (60 atoms, 2×2×2 k-mesh) to 63 s (100 atoms, 3 k-points) on 16 vCPUs, summing to 41 min.", "PBEsol+U single point (20 atoms, 32 k-points, spin-polarised): 18 s on 4 vCPUs (AMD EPYC).", "PBEsol+U single point (20 atoms, 168 k-points, spin-polarised): 52 s on 16 vCPUs (AMD EPYC).", "PBEsol+U relaxation (20 atoms, 32 k-points, spin-polarised, 7 steps): 23 s on 16 vCPUs (AMD EPYC).", "PBEsol+U single point with band energies, 2 runs (20 atoms, 168 k-points, spin-polarised): 45 s (bands at 37 k-points) and 62 s (bands at 145 k-points) on 16 vCPUs (AMD EPYC).", "PBEsol+U DFPT permittivity and Born charges with their ground state (20 atoms, 60 k-points, further k-points of its own for the field's response, spin-polarised): 1.8 min on 16 vCPUs (AMD EPYC).", "phono3py and FourPhonon, phonon Boltzmann transport with three-phonon scattering and randomly sampled four-phonon processes, after a fit of force constants to given forces (10 atoms, 729 three-phonon q-points): 3.5 min on 16 vCPUs (AMD EPYC).", "Together these used 13 vCPU-hours."]}}